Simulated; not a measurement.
{"formula": "LiYF4", "space_group": "I4_1/a", "property": "effective masses", "method": {"name": "r²SCAN without spin–orbit coupling or phonons, as the bare bands' conductivity masses, averaged over each edge's carriers at 300 K", "program": "The DFT code and BoltzTraP2 26.3.1"}, "notes": ["A carrier's mass is the harmonic mean over directions.", "The distance to the next band is the least at one k-point, among the states within 0.1 eV of the edge.", "Coordinates of k are in the reciprocal axes of the conventional cell.", "The remaining notes are on the crystal's structure and ground state.", "The gap of a halide in r²SCAN is typically 25 to 35% too narrow, by our tests."], "caution": "Some of these results are doubtful; see the notes after them.", "values": {"electron_mass_mₑ": 18, "electron_masses_by_direction_mₑ": {"in the ab plane": 16, "along c": 23}, "electron_density_of_states_mass_mₑ": 16, "effective_density_of_conduction_states_at_300_K_per_cm3": 1.6e+21, "conduction_bottom_at": "Γ", "distance_to_the_next_conduction_band_eV": 0.0, "hole_mass_mₑ": 11, "hole_masses_by_direction_mₑ": {"in the ab plane": 15, "along c": 7.7}, "hole_density_of_states_mass_mₑ": 21, "effective_density_of_valence_states_at_300_K_per_cm3": 2.4e+21, "valence_top_at": "zone-boundary point k = (0, 0, 1)", "distance_to_the_next_valence_band_eV": 0.0}, "structure": {"origin_choice": 2, "cell": {"a": 5.158, "c": 10.73}, "sites": [["Li", "4a", 0, 0.25, 0.125], ["Y", "4b", 0, 0.25, 0.625], ["F", "16f", 0.1638, 0.0305, 0.794]], "relaxed_in": "r²SCAN", "starting_structure": "a measured one from the Crystallography Open Database"}, "ground_state": {"method": "r²SCAN", "program": "dft", "energy_above_hull_meV_per_atom": 0, "magnetic_order": "none"}, "notes_on_the_results": {"notes": ["Two bands meet at the valence top.", "The remaining notes are on the crystal's structure and ground state.", "Learned potentials relaxed some other structures of this formula and put them higher, and DFT didn't calculate them, so one may still be lower."], "on_the_method": {"known_error": "We have no test on bands as narrow as its electrons' and holes', whose masses depend strongly on the functional, and whose real carriers often hop as small polarons."}}, "run_times": {"this_property": ["r²SCAN single point with band energies, 2 runs (12 atoms, 75 k-points): 6 s (bands at 27 k-points) and 9 s (bands at 67 k-points) on 4 vCPUs (AMD EPYC).", "r²SCAN single point with band energies, 4 runs (12 atoms, 75 k-points): from 6 s (bands at 163 k-points) to 9 s (bands at 294 k-points) on 16 vCPUs, summing to 29 s.", "BoltzTraP2, band interpolation and Boltzmann transport (12 atoms, 9 bands, 511 irreducible k-points): 37 s on 4 vCPUs (AMD EPYC).", "Together these used 11 vCPU-minutes."]}}